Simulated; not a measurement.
{"material": "amorphous Al₀.₈Sc₀.₂O₁.₀₉N₀.₂₇ on GaN", "family": "amorphous insulators on GaN and silicon carbide", "design": {"channel": "GaN", "host": "Al", "guest": "Sc", "share": 0.2, "nitrogen": 0.2}, "what": "one cell of amorphous Al₀.₈Sc₀.₂O₁.₀₉N₀.₂₇", "formula": "Al44Sc11N15O60", "method": "Quenched from the melt with the learned potential PET-MAD, which also gave the vibrations, and relaxed with its cell in r²SCAN (our DFT code). The gap with vibrations is from one snapshot, so its difference from the gap at rest is noisy. A gap is at Γ. It passes over one filled level for every 20 anions, and up to as many empty ones that are spread over fewer than ten atoms. The optical permittivity is from r²SCAN in VASP.", "check_against_measurements": {"summary": "Barriers for holes were compared with 18 photoemission values from three groups, mostly of simple oxides on GaN. A change of insulator within one group's values was 0.63 eV off, against 1.03 eV for predicting no change, but among the metal oxides alone it was hardly better than predicting no change. Barriers for electrons failed the same check (1.6 eV off, no better than no change), and oxynitrides, the interface's own dipole and the other properties are unchecked.", "properties": {"barrier for holes": {"bar": "missed, with an error in a change of 0.63 eV, where 0.5 was allowed and predicting no change gives 1.03", "least_change_taken_as_resolved": "0.65 eV"}}, "failed": {"barrier for electrons": "an error in a change of 1.63 eV, against a bar of 0.50 and 1.60 for predicting no change"}}, "known_limit": "Against 12 measured cases on GaN and SiC, ten of this method's conduction edges were within about 0.8 eV, as often high as low. MgO's was about 3 eV too low, and that of an oxide of Al and Ti 1.5 eV too high. So a change in the barrier for electrons between insulators was no better than predicting none.", "caveats": ["By our own rule, a cell is partly crystallised if its cations' strongest Bragg peak is over half a perfect crystal's. Glassy ones have 0.15 to 0.4 of it, and some lie between.", "The hybrid's gaps of these glasses can miss those of real films by about 2 eV either way. Silica's is 9.9 eV against a measured 8.9 (Afanas'ev and Stesmans, 2000), and MgO's barriers on GaN are 2.3 eV for holes and 0.1 for electrons, against a measured 1.2 and 2.8 (Supardan and colleagues, 2019)."], "quench_ps": 13.8, "partly_crystallised": false, "gap_ev": {"r2scan": 3.686, "hse06": 4.588, "dielectric_dependent_pbe0": 5.755, "dielectric_dependent_pbe0_with_vibrations": 5.383}, "cations": {"Al": {"anions_around": 4.273, "median_bond_angstrom": 1.821}, "Sc": {"anions_around": 5.818, "median_bond_angstrom": 2.158}}, "largest_force_left_ev_angstrom": 0.04, "structure_from_learned_potential": {"lattice_angstrom": [[11.577, 0.0, 0.0], [0.0, 11.577, 0.0], [0.0, 0.0, 11.577]], "sites_fractional": [["O", 0.568, 0.1225, 0.8775], ["O", 0.708, 0.2975, 0.7961], ["Al", 0.4789, 0.9834, 0.497], ["O", 0.6862, 0.5669, 0.4282], ["O", 0.3469, 0.0258, 0.9692], ["Al", 0.9294, 0.642, 0.1654], ["O", 0.9322, 0.2137, 0.6578], ["O", 0.2788, 0.2815, 0.3975], ["O", 0.4453, 0.4271, 0.4058], ["Al", 0.8598, 0.0777, 0.6261], ["O", 0.1683, 0.6681, 0.116], ["Al", 0.877, 0.1659, 0.0533], ["O", 0.4659, 0.0398, 0.6405], ["Al", 0.9936, 0.025, 0.844], ["O", 0.087, 0.1143, 0.3944], ["Al", 0.2072, 0.7975, 0.1953], ["O", 0.6167, 0.9166, 0.4758], ["Al", 0.7542, 0.0246, 0.1637], ["Al", 0.1598, 0.2212, 0.4755], ["O", 0.1426, 0.8916, 0.3131], ["Al", 0.4976, 0.422, 0.261], ["Al", 0.3698, 0.3746, 0.0391], ["Al", 0.2247, 0.2195, 0.8554], ["Al", 0.4409, 0.043, 0.8307], ["O", 0.8085, 0.755, 0.4287], ["O", 0.9694, 0.4987, 0.1403], ["Al", 0.5249, 0.1249, 0.2641], ["O", 0.5205, 0.7445, 0.6177], ["O", 0.5767, 0.5016, 0.1625], ["Al", 0.0315, 0.5246, 0.8232], ["Al", 0.2624, 0.639, 0.4082], ["O", 0.3605, 0.3973, 0.1951], ["O", 0.13, 0.6805, 0.4824], ["O", 0.9843, 0.6871, 0.3016], ["O", 0.3774, 0.6249, 0.4986], ["N", 0.3737, 0.8712, 0.4477], ["O", 0.7175, 0.6658, 0.6278], ["N", 0.2021, 0.1112, 0.1804], ["Al", 0.3676, 0.1547, 0.6327], ["Al", 0.7965, 0.6526, 0.9366], ["Al", 0.1332, 0.2461, 0.1179], ["Sc", 0.6017, 0.8156, 0.8988], ["O", 0.0094, 0.8767, 0.8744], ["Sc", 0.6326, 0.2268, 0.6365], ["Sc", 0.6334, 0.7417, 0.4756], ["Al", 0.2483, 0.3911, 0.2989], ["Al", 0.9074, 0.8326, 0.7661], ["N", 0.7743, 0.482, 0.9989], ["O", 0.8944, 0.2522, 0.3922], ["O", 0.3449, 0.8787, 0.1717], ["N", 0.7172, 0.1443, 0.0532], ["O", 0.1465, 0.3228, 0.7722], ["N", 0.8361, 0.4762, 0.6533], ["O", 0.0922, 0.343, 0.5368], ["Al", 0.7153, 0.016, 0.4282], ["Al", 0.2555, 0.6164, 0.0015], ["O", 0.5144, 0.34, 0.9992], ["O", 0.9281, 0.5003, 0.4083], ["O", 0.3453, 0.1624, 0.7822], ["O", 0.3697, 0.519, 0.9929], ["Sc", 0.9505, 0.3594, 0.2489], ["N", 0.9775, 0.2803, 0.0846], ["Sc", 0.0695, 0.7557, 0.9794], ["N", 0.2595, 0.2637, 0.0068], ["Al", 0.5723, 0.1968, 0.0152], ["Al", 0.3684, 0.7627, 0.8093], ["Sc", 0.9115, 0.3552, 0.5498], ["N", 0.4564, 0.8889, 0.8411], ["Al", 0.8172, 0.6131, 0.3669], ["Sc", 0.7172, 0.2725, 0.37], ["N", 0.9662, 0.75, 0.6349], ["Al", 0.6335, 0.7803, 0.149], ["O", 0.6684, 0.0701, 0.2858], ["O", 0.1877, 0.5164, 0.3588], ["O", 0.9126, 0.7077, 0.0334], ["O", 0.2459, 0.1216, 0.5506], ["O", 0.1244, 0.3392, 0.2389], ["O", 0.5581, 0.7617, 0.2854], ["N", 0.946, 0.3955, 0.8588], ["O", 0.104, 0.1273, 0.8426], ["Sc", 0.5678, 0.5289, 0.9664], ["N", 0.2679, 0.7486, 0.6869], ["Al", 0.7279, 0.4905, 0.151], ["Al", 0.7322, 0.1502, 0.8532], ["Al", 0.9376, 0.1067, 0.3623], ["Al", 0.4248, 0.4852, 0.5476], ["O", 0.5554, 0.5052, 0.6247], ["N", 0.8694, 0.007, 0.4713], ["N", 0.4316, 0.0946, 0.3848], ["O", 0.66, 0.6833, 0.0204], ["O", 0.0957, 0.5428, 0.6833], ["Al", 0.9917, 0.2481, 0.8055], ["Al", 0.43, 0.2582, 0.4236], ["O", 0.304, 0.7071, 0.2861], ["Al", 0.3759, 0.7651, 0.5717], ["O", 0.534, 0.8549, 0.0563], ["O", 0.9127, 0.6282, 0.8234], ["Al", 0.415, 0.812, 0.2985], ["O", 0.5472, 0.2772, 0.3015], ["N", 0.9052, 0.0726, 0.2034], ["O", 0.4701, 0.1411, 0.1232], ["Al", 0.5863, 0.6323, 0.7118], ["Al", 0.7, 0.4983, 0.5648], ["O", 0.7727, 0.3767, 0.2408], ["Al", 0.9209, 0.4132, 0.0155], ["O", 0.7849, 0.6184, 0.2182], ["O", 0.1336, 0.5934, 0.911], ["Al", 0.7855, 0.4305, 0.8146], ["O", 0.9308, 0.9759, 0.7102], ["O", 0.119, 0.876, 0.0874], ["Sc", 0.0724, 0.9979, 0.1901], ["O", 0.304, 0.7566, 0.9533], ["Al", 0.8618, 0.6302, 0.6728], ["Sc", 0.9517, 0.8314, 0.4665], ["Sc", 0.2562, 0.0198, 0.3781], ["O", 0.728, 0.0939, 0.7045], ["Al", 0.1265, 0.6928, 0.6405], ["O", 0.464, 0.2603, 0.5734], ["O", 0.4965, 0.6647, 0.8353], ["Al", 0.3194, 0.1236, 0.0792], ["Al", 0.0531, 0.5828, 0.3875], ["O", 0.7119, 0.3499, 0.5222], ["O", 0.6782, 0.5529, 0.8213], ["O", 0.7735, 0.7935, 0.84], ["Al", 0.1713, 0.4114, 0.6515], ["O", 0.7444, 0.8778, 0.1586], ["N", 0.8904, 0.135, 0.8933], ["O", 0.6728, 0.1467, 0.4889], ["O", 0.3113, 0.4304, 0.6214], ["Al", 0.3892, 0.8823, 0.0131]]}, "structure_after_r2scan": {"lattice_angstrom": [[11.408, -0.001, 0.098], [-0.001, 11.863, 0.111], [0.098, 0.111, 11.411]], "sites_fractional": [["O", 0.5652, 0.12, 0.8773], ["O", 0.7107, 0.2967, 0.798], ["Al", 0.4711, 0.9787, 0.5008], ["O", 0.6971, 0.5786, 0.4254], ["O", 0.343, 0.0233, 0.971], ["Al", 0.9678, 0.6381, 0.1576], ["O", 0.9329, 0.2148, 0.6538], ["O", 0.2798, 0.2791, 0.4025], ["O", 0.4511, 0.4232, 0.4049], ["Al", 0.859, 0.0823, 0.6219], ["O", 0.1448, 0.6688, 0.1252], ["Al", 0.8766, 0.167, 0.0538], ["O", 0.4549, 0.0299, 0.6468], ["Al", 0.9939, 0.028, 0.839], ["O", 0.0864, 0.1174, 0.3993], ["Al", 0.1996, 0.7997, 0.1995], ["O", 0.6145, 0.9192, 0.4818], ["Al", 0.7502, 0.0249, 0.1598], ["Al", 0.1564, 0.2214, 0.4827], ["O", 0.1227, 0.8901, 0.3168], ["Al", 0.5004, 0.4157, 0.2571], ["Al", 0.3657, 0.3714, 0.0387], ["Al", 0.2257, 0.218, 0.8562], ["Al", 0.4396, 0.0377, 0.8281], ["O", 0.8147, 0.7646, 0.4224], ["O", 0.9812, 0.4944, 0.1308], ["Al", 0.5223, 0.1234, 0.2659], ["O", 0.5175, 0.7428, 0.6195], ["O", 0.5783, 0.5041, 0.1631], ["Al", 0.0298, 0.5229, 0.8254], ["Al", 0.2682, 0.6334, 0.4008], ["O", 0.3615, 0.3899, 0.1959], ["O", 0.1392, 0.6704, 0.484], ["O", 0.9897, 0.6777, 0.3079], ["O", 0.3846, 0.6274, 0.4907], ["N", 0.3685, 0.8699, 0.4473], ["O", 0.7175, 0.6706, 0.6314], ["N", 0.1961, 0.1064, 0.1856], ["Al", 0.3652, 0.1491, 0.6357], ["Al", 0.808, 0.6586, 0.9454], ["Al", 0.1295, 0.2427, 0.1234], ["Sc", 0.6016, 0.8126, 0.8993], ["O", 0.0101, 0.8823, 0.869], ["Sc", 0.6359, 0.2326, 0.6401], ["Sc", 0.6382, 0.7462, 0.4772], ["Al", 0.2486, 0.386, 0.3022], ["Al", 0.9082, 0.8389, 0.7592], ["N", 0.7769, 0.4879, 0.9964], ["O", 0.895, 0.2528, 0.3889], ["O", 0.3374, 0.8866, 0.1773], ["N", 0.7148, 0.1463, 0.0501], ["O", 0.1495, 0.3196, 0.7702], ["N", 0.8359, 0.481, 0.6508], ["O", 0.0932, 0.3472, 0.5358], ["Al", 0.7119, 0.0198, 0.4315], ["Al", 0.2454, 0.6115, 0.012], ["O", 0.5125, 0.3389, 0.999], ["O", 0.9311, 0.4953, 0.408], ["O", 0.3489, 0.1622, 0.7864], ["O", 0.3597, 0.5158, 0.9998], ["Sc", 0.9509, 0.3671, 0.252], ["N", 0.9736, 0.2803, 0.0889], ["Sc", 0.0818, 0.7646, 0.9652], ["N", 0.2569, 0.2593, 0.0099], ["Al", 0.5675, 0.1971, 0.0129], ["Al", 0.3666, 0.7598, 0.8143], ["Sc", 0.9102, 0.3589, 0.5495], ["N", 0.4506, 0.8853, 0.8475], ["Al", 0.8302, 0.6256, 0.3591], ["Sc", 0.7176, 0.2755, 0.3692], ["N", 0.9693, 0.7518, 0.6334], ["Al", 0.636, 0.7814, 0.1485], ["O", 0.6635, 0.0635, 0.2855], ["O", 0.1938, 0.5137, 0.3537], ["O", 0.927, 0.711, 0.0311], ["O", 0.2389, 0.1229, 0.5597], ["O", 0.1246, 0.3326, 0.2445], ["O", 0.5605, 0.7663, 0.2886], ["N", 0.9467, 0.3922, 0.8559], ["O", 0.107, 0.1261, 0.8397], ["Sc", 0.5685, 0.5295, 0.9673], ["N", 0.2666, 0.7439, 0.6918], ["Al", 0.7332, 0.5007, 0.1521], ["Al", 0.732, 0.1506, 0.857], ["Al", 0.9374, 0.1105, 0.3597], ["Al", 0.4279, 0.4902, 0.5406], ["O", 0.5561, 0.5098, 0.6181], ["N", 0.8687, 0.0103, 0.4693], ["N", 0.4272, 0.0941, 0.3906], ["O", 0.6654, 0.6849, 0.0216], ["O", 0.0968, 0.5409, 0.684], ["Al", 0.9925, 0.2477, 0.8038], ["Al", 0.4317, 0.2557, 0.4271], ["O", 0.3033, 0.7098, 0.2786], ["Al", 0.373, 0.7617, 0.5704], ["O", 0.5267, 0.8439, 0.0593], ["O", 0.9096, 0.6216, 0.8237], ["Al", 0.4138, 0.8154, 0.2987], ["O", 0.5463, 0.2721, 0.3001], ["N", 0.9024, 0.0727, 0.2008], ["O", 0.4662, 0.1392, 0.1246], ["Al", 0.5828, 0.6295, 0.712], ["Al", 0.7026, 0.5019, 0.5592], ["O", 0.7717, 0.3839, 0.2412], ["Al", 0.9207, 0.4106, 0.0143], ["O", 0.8037, 0.6201, 0.2094], ["O", 0.1298, 0.5928, 0.9141], ["Al", 0.7829, 0.4321, 0.8164], ["O", 0.93, 0.98, 0.7052], ["O", 0.1226, 0.8756, 0.0832], ["Sc", 0.0646, 0.993, 0.1824], ["O", 0.2942, 0.7516, 0.9628], ["Al", 0.8617, 0.6324, 0.6735], ["Sc", 0.9579, 0.8407, 0.4601], ["Sc", 0.2497, 0.0272, 0.3707], ["O", 0.7273, 0.0983, 0.7061], ["Al", 0.1272, 0.6888, 0.6415], ["O", 0.4657, 0.2519, 0.5775], ["O", 0.4962, 0.6669, 0.8413], ["Al", 0.3161, 0.1195, 0.0802], ["Al", 0.0583, 0.5753, 0.3966], ["O", 0.712, 0.3552, 0.5195], ["O", 0.6624, 0.5372, 0.8162], ["O", 0.7777, 0.793, 0.8398], ["Al", 0.1729, 0.4125, 0.651], ["O", 0.7429, 0.8829, 0.1429], ["N", 0.8924, 0.1357, 0.8929], ["O", 0.6762, 0.1511, 0.4896], ["O", 0.3137, 0.4351, 0.617], ["Al", 0.3845, 0.8824, 0.0144]]}, "run_times": ["r²SCAN and HSE06 on the channel's crystal in our DFT code (4 atoms): 11 s on 16 vCPUs (Intel Xeon).", "melt, quench and vibrations of the glass with PET-MAD, 6 runs (130 atoms): 1,307 to 3,997 s each on 4 vCPUs (AMD EPYC, Intel Xeon).", "r²SCAN relaxation of the glass in our DFT code, 6 runs (130 atoms): 165 to 505 s each on 16 vCPUs (Intel Xeon).", "levels of the glass in our DFT code, once with HSE06 and twice with dielectric-dependent PBE0, 6 runs (130 atoms): 205 to 364 s each on 16 vCPUs (AMD EPYC, Intel Xeon).", "melt and quench of the insulator on the channel with PET-MAD, 10 runs (306 atoms): 1,041 to 4,025 s each on 16 vCPUs (AMD EPYC, Intel Xeon).", "r²SCAN relaxation of the stack in our DFT code, 10 runs (396 atoms): 287 to 646 s each on 16 vCPUs (AMD EPYC, Intel Xeon)."]}